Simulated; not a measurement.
{"formula": "NiAlSi", "space_group": "R-3m", "property": "electric field gradients and quadrupole couplings", "method": {"name": "r²SCAN", "program": "our DFT code", "known_error": "In our tests on 74 crystals, 83 quadrupole couplings of various elements lay typically 10% from the measured ones, and within 25% four times in five, though small ones can be far off."}, "notes": ["The gradients are for atoms at rest. Vzz is the tensor's principal value of largest size. A coupling is the size of eQVzz/h, for the isotope's tabulated quadrupole moment Q (Stone, IAEA, INDC(NDS)-0833, 2021). A site's number counts its element's sites in the structure's order."], "caution": "Some of these results are doubtful; see the notes after them.", "values": {"sites": {"Ni1": {"Vzz_1e21_V_per_m2": -1.88, "asymmetry": 0.0, "isotope": "61Ni", "quadrupole_coupling_size_MHz": 7.38, "highest_NQR_line_MHz": 3.69}, "Ni2": {"Vzz_1e21_V_per_m2": null}, "Al": {"Vzz_1e21_V_per_m2": -0.93, "asymmetry": 0.0, "Vzz_axis": "along c (towards a neighbouring Ni)", "isotope": "27Al", "quadrupole_coupling_size_MHz": 3.3, "highest_NQR_line_MHz": 0.99}, "Si": {"Vzz_1e21_V_per_m2": 0.32, "asymmetry": 0.0}}}, "structure": {"cell": {"a": 3.842, "c": 19.366}, "sites": [["Ni", "3a", 0, 0, 0], ["Ni", "3b", 0, 0, 0.5], ["Al", "6c", 0, 0, 0.1223], ["Si", "6c", 0, 0, 0.3772]], "relaxed_in": "r²SCAN", "starting_structure": "a calculated one from the Alexandria database"}, "ground_state": {"method": "r²SCAN", "program": "our DFT code", "energy_above_hull_meV_per_atom": 60, "magnetic_order": "none"}, "notes_on_the_results": {"notes": ["In 10²¹ V/m², Vzz comes out as +0.1 (asymmetry 0.00) at Ni2. That isn't given as a value, since it changes much with the k-points.", "By Löwdin's projections, Al's p orbital along the axis of Vzz holds 0.79 electrons, and the two across it 0.72 each on average. These counts move charge from anions to cations, so they compare only between sites with like neighbours, and to about 0.03 electron. In our tests an imbalance of under 0.2 electron followed the gradient poorly.", "The gradient at Ni1 is less sure than the known error says. In our repeats of gradients over 0.3 × 10²¹ V/m² that passed our other checks, our DFT code's and VASP's sizes differed by over a quarter at 17 of 48 sites of Ni and 12 of 44 of Ir, against 4% of all others.", "At Ni1 and Si, a coarser mesh of k-points may change the gradient by up to a quarter, or by 0.04 × 10²¹ V/m² where it is small.", "The remaining notes are on the crystal's structure and ground state.", "The crystal lies 60 meV per atom above another structure of this formula, one from Alexandria in space group F-43m."]}, "run_times": {"this_property": ["Our DFT code, r²SCAN single point with electric field gradients (6 atoms, 5,324 k-points): 6 s on 16 vCPUs (AMD EPYC).", "Our DFT code, r²SCAN single point with electric field gradients (6 atoms, 2,704 k-points): 35 s on 4 vCPUs (Intel Xeon).", "Our DFT code, r²SCAN single point (6 atoms, 1,323 k-points): 19 s on 4 vCPUs (Intel Xeon).", "Together these used 5.2 vCPU-minutes."]}}